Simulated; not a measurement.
{"formula": "Li3TbEr2Se6", "space_group": "C2/m", "property": "effective masses", "method": {"name": "r²SCAN without spin–orbit coupling or phonons, as the bare bands' conductivity masses, averaged over each edge's carriers at 300 K", "program": "Our DFT code and BoltzTraP2 26.3.1", "known_error": "We have no test with 4f electrons in the core, and in our tests against HSE06 with spin–orbit coupling, r²SCAN's mean masses were 8% off for the electrons of 12 semiconductors and 13% off for the holes of nine, which were mostly too light."}, "notes": ["A carrier's mass is the harmonic mean over directions.", "The distance to the next band is the least at one k-point, among the states within 0.1 eV of the edge.", "Real 4f levels, which are left out, can lie within the gap, and then take the place of a band edge.", "Coordinates of k are in the reciprocal axes of the conventional cell.", "The remaining notes are on the crystal's structure and ground state.", "Tb and Er are calculated as trivalent, with their 4f electrons held in the core, so those moments and levels are left out. Their PAW files are pslibrary's, regenerated with an added f projector that was set by agreement with VASP.", "The gap in r²SCAN is typically 20 to 30% too narrow, by our tests."], "structure": {"cell": {"a": 6.992, "b": 12.112, "c": 6.888, "beta": 109.78}, "sites": [["Li", "2a", 0, 0, 0], ["Li", "4g", 0, 0.3327, 0], ["Tb", "2d", 0, 0.5, 0.5], ["Er", "4h", 0, 0.1666, 0.5], ["Se", "4i", 0.2468, 0, 0.7508], ["Se", "8j", 0.2482, 0.1684, 0.2499]], "relaxed_in": "r²SCAN", "starting_structure": "a calculated one from the Alexandria database"}, "values": {"electron_mass_mₑ": 0.44, "electron_masses_by_direction_mₑ": {"along a": 0.4, "along b": 0.41, "normal to the ab plane": 0.54}, "electron_density_of_states_mass_mₑ": 1.2, "effective_density_of_conduction_states_at_300_K_per_cm3": 3.1e+19, "conduction_bottom_at": "zone-boundary point k = (0.5, 0.5, −0.5)", "distance_to_the_next_conduction_band_eV": 0.57, "hole_mass_mₑ": 0.77, "hole_masses_by_direction_mₑ": {"normal to the ab plane": 0.36, "along a": 1.8, "along b": 1.8}, "hole_density_of_states_mass_mₑ": 2.2, "effective_density_of_valence_states_at_300_K_per_cm3": 8.1e+19, "valence_top_at": "near k = (0.06, 0.08, −0.01)", "distance_to_the_next_valence_band_eV": 0.0}, "ground_state": {"method": "r²SCAN", "program": "our DFT code", "energy_above_hull_meV_per_atom": 0, "magnetic_order_without_4f_moments": "none"}, "run_times": {"this_property": ["Our DFT code, r²SCAN single point with band energies, 6 runs (12 atoms, 36 k-points): from 12 s (bands at 295 k-points) to 25 s (bands at 267 k-points) on 16 vCPUs (Intel Xeon), summing to 1.8 min.", "Our DFT code, r²SCAN single point with band energies (12 atoms, 36 k-points, bands at 1 k-point): 17 s on 4 vCPUs (Intel Xeon).", "BoltzTraP2, band interpolation and Boltzmann transport (12 atoms, 5 bands, 711 irreducible k-points): 21 s on 4 vCPUs (AMD EPYC).", "Together these used 31 vCPU-minutes."]}}